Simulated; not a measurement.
{"formula": "Co3AlSi5", "space_group": "C2/c", "property": "optical response and colour of a metal", "method": {"name": "r²SCAN", "program": "dft", "known_error": "In our tests on 21 metals, its reflectance near 633 nm missed the measured one by 4 percentage points in the median, but by 19 to 28 in copper, TiN and AuAl₂, and in an earlier test by 38 in VN."}, "notes": ["The spectrum is that of independent particles, without local fields or spin–orbit coupling. The free electrons' damping isn't calculated, but taken as 0.1 eV. The transitions between bands are smeared by 0.1 eV, and their lifetimes, which would smooth peaks and dips, are left out.", "A reflectance is a flat surface's at normal incidence, and the colour is that of its mirror reflection in daylight. They and ε are means over polarisations. The film is free-standing and has that mean ε, and the sunlight is AM1.5G. The sphere is far smaller than the wavelength, and a value for a range is a mean over photon energy. The dip is the lowest clear local minimum from 390 to 750 nm, and its place is only rough.", "The lowest plasmon is taken as the first energy at which ε₁ rises through zero with an ε₂ under 2, or under 5 if that zero is sharp. The strongest peak of energy loss can lie far higher. Over 8 eV ε₁ often grazes zero, so the plasmon can be many eV wide, and another zero could have counted. Its energy hasn't been tested against measurement.", "The remaining notes are on the crystal's structure and ground state.", "r²SCAN puts the magnetic metals Cr, Fe and Co too low in energy beside many of their compounds, so one that has been made can seem unstable, most of all where that element is among its competing phases."], "values": {"unscreened_plasma_energy_of_free_electrons_eV": 5.08, "least_unscreened_plasma_energy_over_polarisations_eV": 4.84, "polarisation_of_plasmon_and_onset": "in the direction in which the crystal conducts best", "lowest_plasmon_eV": 19.86, "interband_onset_eV": null, "reflectance_percent": {"450 nm": 32, "550 nm": 31, "633 nm": 48, "650 nm": 52}, "permittivity_at_633_nm": {"ε1": -3.0, "ε2": 6.6}, "dip_in_reflectance": {"wavelength_nm": 490, "reflectance_percent": 29}, "interband_ε2": {"0.5 eV": 79, "0.75 eV": 32, "1 eV": 14, "1.25 eV": 7.2, "1.5 eV": 7.4, "2 eV": 6.0, "3 eV": 10, "5 eV": 8.3}, "plasmonic_quality_−ε1/ε2_at_633_nm": 0.46, "colour_CIELAB": {"L*": 65, "a*": 12, "b*": 2, "C*": 13}, "sunlight_absorbed_by_an_opaque_piece_percent": 39, "daylight_through_a_10_nm_film_percent": 53, "width_of_hyperbolic_range_eV": 0.0, "absorption_of_a_small_sphere_in_water_um2_per_um3": {"400 to 700 nm": 21, "700 to 1350 nm": 7.6}, "mean_interband_ε2_from_800_to_2500_nm": 22}, "structure": {"cell": {"a": 12.018, "b": 5.358, "c": 7.588, "beta": 108.71}, "sites": [["Co", "4a", 0, 0, 0], ["Co", "8f", 0.1711, 0.4925, 0.3363], ["Al", "4e", 0, 0.7439, 0.25], ["Si", "4e", 0, 0.2491, 0.25], ["Si", "8f", 0.1653, 0.2537, 0.584], ["Si", "8f", 0.1669, 0.2502, 0.0833]], "relaxed_in": "r²SCAN", "starting_structure": "a calculated one from the Alexandria database"}, "ground_state": {"method": "r²SCAN", "program": "dft", "energy_above_hull_meV_per_atom": 32, "magnetic_order": "none"}, "notes_on_the_results": {"notes": ["The DFT code found the electrons' ground state again for the spectrum, with its own PAW datasets, at the structure that an earlier build had relaxed. The spectrum's ε₁ includes, at each photon energy, the part from the empty bands above those that are summed, and from the atoms' cores where their datasets allow that.", "The free electrons' plasma energy is 5.08 eV (5.5 at 53° from c, 4.8 at 34° from a and 4.8 along b). The plasmon is given for light polarised in the direction in which the crystal conducts best. That polarisation's ε₁ first rises through zero at 2.11 eV, but with an ε₂ of 6.2 that is too damped to count as a plasmon. The lowest zero that is sharp, or has little loss, is the plasmon at 19.86 eV.", "Up to 8 eV, the mean ε₂ of the transitions between bands has local peaks of 13 at 3.3 eV and 15 at 6.2 eV. For light polarised in the direction in which the crystal conducts best, the ε₂ of the transitions between bands is already over 1 at 0.3 eV, the lowest energy that is looked at, so no onset is given. A clear window, in which it stays under 1 just above the plasmon, is looked for only where the plasmon lies under 5 eV.", "At 633 nm, depending on the polarisation, the reflectance runs from 47 to 50%, a contrast of 3 points.", "Between 0.5 and 5 eV, a small sphere of it in water absorbs with its most prominent peak at 2.00 eV, where its cross-section for each volume is 32 μm² per μm³ and ε is −2.0 + 6.1i for the polarisation that absorbs most. The sphere's plasmon needs ε₁ near −3.5 and a small ε₂.", "From 6.26 eV to 6.33 eV, ε₁ is negative for one polarisation and positive for another. But to count as hyperbolic it has to be larger in size than ε₂ in both, and no such range is 0.05 eV wide. Within that stretch it comes nearest at 6.29 eV, where ε is −0.42 + 15i along b and 0.39 + 15i at 45° from c."]}, "run_times": {"this_property": ["r²SCAN single point with independent-particle optics (18 atoms, 288 k-points, 105 empty bands, k·p interpolation between 144 of the k-points): 4.7 min on 16 vCPUs (Intel Xeon)."]}}